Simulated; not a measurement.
{"material": "amorphous SiO₂/largely crystalline HfO₂ with an oxide layer of 75% Ac and 25% Pm", "family": "dipole layers between amorphous silica and largely crystalline hafnia", "design": {"dopant": "Ac", "codopant": "Pm", "share": 25}, "added_cations_1e14_per_cm2": {"Ac": 5.44, "Pm": 1.81}, "method": "Learned potentials made this structure. NEP89 quenched the two films, and PET-MAD relaxed them, and then, with every mass set to 25 u, melted the middle of the stack at 5000 K, held it at 3200 K for 4.5 ps, cooled it to 1400 K in 9 ps and then to 100 K, and relaxed it. r²SCAN in our DFT code at 500 eV (PAW, Γ point, dipole correction) then relaxed it for up to 12 steps, towards 0.12 eV/Å. Atoms tagged 0 stayed where the potentials put them, and those tagged 2 moved as one body. The undoped stacks' and crystalline oxides' values were calculated beforehand in our DFT code, with the same PAW files. A threshold shift is the vacuum step of a blank, which is the same stack with a layer of HfO₂, less this stack's. The learned potential is poor for open 4f shells, so it melted La in place of Pm, and only the DFT relaxation tells the two apart. There Pm is trivalent, with its 4f electrons held in the core, so their levels are left out of the gap.", "check_against_measurements": "This method missed its check: for six elements, differences between mean shifts were 0.32 V off, where 0.25 was allowed and predicting no change gives 0.44. That supports a large change's direction, and not its size. The other quantities are unchecked. No measured shift was compared for Ac. No measured shift was compared for Pm.", "limits": "There is no silicon channel, gate metal or fixed charge, and the layer was put at the interface by hand. The potentials have no explicit long-range electrostatics. PET-MAD's energies favour large dipoles more than r²SCAN's do, so it probably exaggerates differences between layers. The slab's free faces can set its gap. The melt's height is fixed by an assumed volume for each oxide, which the added thickness mostly repeats.", "note": "This is one small glass. Its step scatters from glass to glass by 0.6 to 1.2 V, depending on the layer, so only the mean of many is a prediction. A state's shares are as our DFT code divides it among the atoms, and another division would give other shares.", "caution": "Some of these results are doubtful; see the notes after them.", "zero_of_the_shifts": "The blank only adds HfO₂ to HfO₂, which should shift nothing, yet its vacuum step lies 0.26 ± 0.05 V from that of the stack with no layer, for an unknown cause. So the zero of these shifts is unsure by about that much, and those from the blank were mostly more negative than the measured ones.", "threshold_shift_of_all_cells_V": {"mean": -0.536, "standard_error": 0.059, "cells": 127, "mean_from_the_stack_with_no_layer": -0.267}, "r2SCAN": {"vacuum_step_hafnia_less_silica_eV": -0.732, "slab_gap_eV": 4.41, "highest_filled_state_shares": {"O": 0.93, "Si": 0.0, "Hf": 0.05, "Ac": 0.02, "Pm": 0.0}, "lowest_empty_state_shares": {"O": 0.57, "Si": 0.05, "Hf": 0.1, "Ac": 0.26, "Pm": 0.02}, "threshold_shift_V": -1.212, "largest_force_left_eV_per_angstrom": 0.099, "dopants": {"Ac": {"effective_coordination_number": 6.29, "oxygen_bond_angstrom": 2.548, "share_of_its_oxygens_on_Si": 0.37, "share_of_its_oxygens_on_Hf": 0.63}, "Pm": {"effective_coordination_number": 5.02, "oxygen_bond_angstrom": 2.343, "share_of_its_oxygens_on_Si": 0.6, "share_of_its_oxygens_on_Hf": 0.4}}, "Si_O_Si_bridges": 43, "oxygens_on_one_Si": 10, "O_O_bonds": 0}, "structure_from_the_learned_potentials": {"cell_angstrom": [10.5, 10.5, 30.0], "elements": "O O O O O Si Si O Si Si Si Si O O O O O O Si O O O Si O Si Si O Si Si O O O O O O Si O O O O Si O O O O Si Si Si O O O Si Si Si O O O O O O O Si O O O Si O O Si Si O O Hf Hf O Hf Hf O Hf O O O O O Hf O O O O Hf O O Hf Hf Hf Hf Hf O Hf O O Hf Hf O O O O O O O O Hf O O Hf O Hf O O O O O Hf O O Hf O O O O O Hf O O O O Hf O Hf O O O Hf O O O Ac Pm O Pm O Ac Ac Ac O O Ac O O O O O O Ac", "tags": "11100010101011010011110001001100010111001110101101010011110111000111000021212112221112111112212111112221211122222222222121111112212221112112122211111111111111111111", "positions_angstrom": [[7.354, 0.491, 10.14], [1.007, 7.976, 9.513], [10.461, 0.631, 12.25], [3.056, 2.138, 5.391], [9.836, 2.84, 7.684], [6.588, 8.017, 8.641], [1.343, 3.298, 13.841], [6.633, 6.939, 7.437], [2.616, 8.23, 9.344], [5.746, 5.693, 6.949], [5.47, 4.452, 10.866], [9.728, 3.36, 6.13], [9.477, 9.513, 10.465], [3.773, 6.197, 15.714], [7.892, 8.933, 8.486], [2.565, 0.574, 11.609], [4.562, 0.267, 6.559], [6.863, 2.815, 7.624], [7.761, 6.377, 10.94], [1.368, 2.795, 12.271], [5.761, 3.246, 14.804], [6.8, 7.416, 10.129], [1.737, 2.535, 6.225], [1.404, 1.349, 7.301], [3.181, 6.99, 6.804], [0.483, 6.498, 9.984], [0.522, 5.616, 8.633], [4.098, 9.515, 7.425], [9.481, 9.789, 12.052], [3.302, 8.008, 10.785], [2.936, 9.624, 8.577], [5.341, 8.984, 8.314], [10.031, 4.957, 6.255], [6.751, 1.87, 12.505], [1.696, 6.51, 6.403], [1.17, 1.415, 11.405], [3.409, 9.882, 13.904], [3.722, 6.664, 12.984], [3.284, 7.019, 8.439], [5.412, 4.876, 8.31], [3.83, 0.296, 12.662], [0.652, 1.61, 9.852], [7.008, 4.961, 10.63], [1.871, 3.975, 6.993], [5.383, 4.043, 12.446], [6.883, 3.196, 6.029], [2.358, 5.471, 15.551], [5.582, 2.665, 13.31], [3.531, 8.483, 6.302], [4.23, 5.476, 10.709], [0.426, 2.668, 5.269], [3.22, 6.528, 11.497], [5.512, 3.273, 8.424], [0.095, 1.511, 8.257], [2.456, 4.468, 14.203], [7.696, 6.608, 12.519], [9.434, 6.401, 10.616], [10.419, 4.013, 14.174], [6.562, 4.777, 5.9], [5.234, 10.385, 11.839], [7.935, 10.106, 12.491], [8.527, 10.142, 9.301], [9.449, 0.382, 8.159], [4.343, 6.039, 6.224], [8.344, 2.953, 5.422], [6.771, 0.444, 11.697], [5.359, 3.056, 10.016], [1.57, 6.075, 11.189], [0.892, 5.282, 7.095], [4.426, 1.811, 6.182], [4.299, 2.592, 7.605], [5.72, 2.302, 5.334], [7.402, 1.797, 24.301], [0.387, 8.21, 20.696], [2.149, 0.654, 24.72], [8.955, 5.491, 19.555], [3.901, 1.804, 24.3], [7.121, 9.248, 18.79], [7.725, 7.271, 16.544], [2.146, 5.908, 24.728], [0.399, 3.057, 22.722], [9.149, 8.347, 24.67], [5.654, 4.124, 20.939], [7.086, 6.542, 19.9], [3.745, 8.169, 20.603], [5.654, 0.654, 24.724], [9.272, 8.693, 16.263], [0.455, 2.075, 18.523], [3.947, 9.26, 18.923], [7.511, 8.353, 20.603], [5.578, 1.502, 20.761], [0.397, 5.583, 22.914], [3.897, 7.058, 24.298], [0.45, 7.75, 17.09], [9.15, 9.715, 23.191], [3.884, 2.794, 20.57], [5.759, 5.265, 19.06], [2.056, 1.778, 20.71], [7.341, 2.661, 20.535], [3.922, 1.607, 18.835], [9.147, 5.906, 24.731], [0.398, 1.8, 24.301], [5.65, 9.718, 23.195], [5.626, 9.199, 20.982], [5.649, 5.91, 24.727], [1.953, 6.948, 20.569], [9.371, 6.43, 17.748], [2.119, 9.464, 21.021], [7.402, 0.332, 22.903], [5.648, 3.096, 24.675], [9.15, 3.092, 24.683], [2.148, 9.721, 23.192], [2.146, 8.349, 24.664], [0.398, 8.309, 22.711], [7.4, 7.054, 24.3], [0.398, 0.336, 22.905], [9.149, 4.464, 23.208], [7.408, 3.055, 22.722], [5.645, 8.35, 24.67], [4.943, 0.35, 16.929], [3.9, 8.31, 22.712], [9.324, 7.007, 20.76], [0.371, 2.93, 20.495], [2.031, 6.902, 17.903], [9.162, 1.766, 20.421], [5.517, 0.22, 19.045], [9.142, 4.202, 21.113], [7.404, 8.304, 22.714], [3.898, 5.582, 22.915], [7.017, 1.54, 18.704], [3.902, 0.336, 22.908], [5.649, 4.47, 23.206], [2.151, 3.095, 24.675], [4.0, 4.111, 18.778], [6.322, 5.961, 17.292], [2.298, 4.268, 20.963], [0.397, 7.056, 24.297], [7.554, 4.083, 19.012], [2.393, 5.444, 19.192], [9.148, 0.649, 24.721], [9.143, 9.518, 21.022], [7.401, 5.582, 22.914], [2.146, 4.468, 23.204], [3.901, 3.057, 22.718], [1.6, 2.103, 14.937], [8.272, 6.045, 15.145], [1.976, 0.232, 18.872], [0.315, 10.499, 14.862], [2.089, 4.38, 16.771], [9.865, 6.34, 13.533], [1.558, 9.418, 16.48], [4.03, 8.783, 16.023], [8.971, 0.321, 18.283], [4.073, 2.523, 16.462], [6.228, 8.01, 15.441], [0.203, 8.917, 18.809], [10.245, 3.549, 16.685], [4.224, 1.775, 13.325], [1.042, 6.483, 15.416], [10.1, 8.726, 13.073], [9.585, 1.324, 16.179], [4.27, 6.503, 19.665], [0.368, 4.635, 19.171], [5.725, 5.967, 14.183]]}, "structure_after_r2SCAN": {"cell_angstrom": [10.5, 10.5, 30.0], "elements": "O O O O O Si Si O Si Si Si Si O O O O O O Si O O O Si O Si Si O Si Si O O O O O O Si O O O O Si O O O O Si Si Si O O O Si Si Si O O O O O O O Si O O O Si O O Si Si O O Hf Hf O Hf Hf O Hf O O O O O Hf O O O O Hf O O Hf Hf Hf Hf Hf O Hf O O Hf Hf O O O O O O O O Hf O O Hf O Hf O O O O O Hf O O Hf O O O O O Hf O O O O Hf O Hf O O O Hf O O O Ac Pm O Pm O Ac Ac Ac O O Ac O O O O O O Ac", "tags": "11100010101011010011110001001100010111001110101101010011110111000111000021212112221112111112212111112221211122222222222121111112212221112112122211111111111111111111", "positions_angstrom": [[7.418, 0.527, 10.1], [1.026, 7.97, 9.51], [10.552, 0.583, 12.184], [3.056, 2.138, 5.391], [9.836, 2.84, 7.684], [6.588, 8.017, 8.641], [1.289, 3.314, 13.684], [6.633, 6.939, 7.437], [2.63, 8.23, 9.358], [5.746, 5.693, 6.949], [5.512, 4.48, 10.831], [9.728, 3.36, 6.13], [9.522, 9.482, 10.402], [3.764, 6.059, 15.665], [7.892, 8.933, 8.486], [2.652, 0.649, 11.391], [4.562, 0.267, 6.559], [6.863, 2.815, 7.624], [7.784, 6.344, 10.889], [1.38, 2.822, 12.123], [5.812, 3.19, 14.747], [6.813, 7.414, 10.118], [1.737, 2.535, 6.225], [1.404, 1.349, 7.301], [3.181, 6.99, 6.804], [0.515, 6.493, 9.994], [0.522, 5.616, 8.633], [4.098, 9.515, 7.425], [9.54, 9.758, 11.978], [3.33, 8.013, 10.785], [2.936, 9.624, 8.577], [5.341, 8.984, 8.314], [10.031, 4.957, 6.255], [6.838, 1.876, 12.464], [1.696, 6.51, 6.403], [1.217, 1.419, 11.325], [3.376, 9.926, 13.665], [3.752, 6.666, 13.003], [3.284, 7.019, 8.439], [5.412, 4.876, 8.31], [3.872, 0.348, 12.482], [0.636, 1.628, 9.81], [7.051, 4.942, 10.491], [1.871, 3.975, 6.993], [5.503, 4.072, 12.404], [6.883, 3.196, 6.029], [2.307, 5.459, 15.392], [5.655, 2.673, 13.236], [3.531, 8.483, 6.302], [4.263, 5.495, 10.698], [0.426, 2.668, 5.269], [3.255, 6.535, 11.52], [5.512, 3.273, 8.424], [0.095, 1.511, 8.257], [2.476, 4.377, 14.112], [7.686, 6.517, 12.46], [9.46, 6.404, 10.594], [10.398, 4.115, 13.928], [6.562, 4.777, 5.9], [5.3, 10.422, 11.719], [8.006, 10.11, 12.428], [8.547, 10.135, 9.283], [9.449, 0.382, 8.159], [4.343, 6.039, 6.224], [8.344, 2.953, 5.422], [6.84, 0.462, 11.652], [5.356, 3.063, 10.01], [1.613, 6.07, 11.17], [0.892, 5.282, 7.095], [4.426, 1.811, 6.182], [4.299, 2.592, 7.605], [5.72, 2.302, 5.334], [7.299, 1.747, 23.913], [0.292, 8.126, 20.322], [2.046, 0.604, 24.333], [8.822, 5.464, 19.24], [3.798, 1.754, 23.913], [7.113, 8.982, 18.269], [7.632, 7.559, 16.477], [2.043, 5.857, 24.341], [0.296, 3.007, 22.334], [9.046, 8.297, 24.282], [5.563, 4.08, 20.565], [6.945, 6.436, 19.639], [3.622, 8.082, 20.208], [5.551, 0.604, 24.336], [9.24, 8.852, 16.003], [0.333, 2.077, 18.184], [3.848, 9.171, 18.558], [7.415, 8.274, 20.22], [5.464, 1.461, 20.443], [0.294, 5.533, 22.526], [3.794, 7.007, 23.911], [0.379, 7.786, 16.783], [9.047, 9.665, 22.804], [3.794, 2.756, 20.198], [5.659, 5.21, 18.674], [1.963, 1.764, 20.359], [7.225, 2.6, 20.17], [3.866, 1.539, 18.52], [9.044, 5.855, 24.344], [0.296, 1.75, 23.914], [5.548, 9.668, 22.808], [5.549, 9.155, 20.562], [5.546, 5.86, 24.34], [1.836, 6.88, 20.174], [9.326, 6.577, 17.574], [2.013, 9.391, 20.655], [7.299, 0.282, 22.516], [5.546, 3.046, 24.288], [9.047, 3.042, 24.296], [2.045, 9.671, 22.804], [2.043, 8.298, 24.276], [0.295, 8.259, 22.324], [7.297, 7.004, 23.913], [0.295, 0.286, 22.518], [9.046, 4.414, 22.821], [7.306, 3.005, 22.335], [5.542, 8.3, 24.282], [4.847, 0.274, 16.626], [3.797, 8.259, 22.324], [9.194, 6.962, 20.463], [0.271, 2.907, 20.107], [1.977, 6.991, 17.592], [9.056, 1.74, 20.103], [5.387, 0.153, 18.665], [9.024, 4.16, 20.758], [7.301, 8.254, 22.326], [3.795, 5.532, 22.528], [6.922, 1.417, 18.422], [3.8, 0.285, 22.52], [5.546, 4.42, 22.818], [2.048, 3.045, 24.288], [3.932, 4.03, 18.371], [6.331, 6.009, 16.995], [2.211, 4.246, 20.553], [0.294, 7.006, 23.91], [7.469, 4.016, 18.612], [2.286, 5.375, 18.741], [9.045, 0.599, 24.334], [9.016, 9.47, 20.635], [7.298, 5.531, 22.527], [2.043, 4.418, 22.817], [3.798, 3.007, 22.331], [1.45, 2.071, 14.735], [8.339, 6.202, 15.102], [1.896, 0.204, 18.514], [0.117, 10.542, 14.698], [1.874, 4.449, 16.627], [9.782, 6.391, 13.48], [1.45, 9.495, 16.171], [3.875, 8.691, 15.712], [8.907, 0.291, 17.981], [3.878, 2.442, 16.121], [6.198, 8.096, 15.261], [0.135, 8.92, 18.496], [9.946, 3.605, 16.401], [4.272, 1.819, 13.169], [1.069, 6.539, 15.118], [10.128, 8.693, 13.002], [9.35, 1.394, 15.86], [4.153, 6.409, 19.291], [0.224, 4.632, 18.842], [5.839, 5.878, 14.271]]}, "notes_on_the_results": {"known_limit": "Where our DFT code holds a lanthanide's 4f shell in the core, it uses pslibrary's PAW files with an added f projector. That projector was set by agreement with VASP, so a repeat in VASP isn't wholly independent. "}, "run_times": ["melt and quench of 2 cells with the learned potential PET-MAD, 64 runs (164 atoms): 2,032 to 6,404 s each on 4 vCPUs (AMD EPYC, Intel Xeon).", "r²SCAN relaxation in our DFT code, 127 runs (164 atoms): 385 to 2,608 s each on 16 vCPUs (AMD EPYC, Intel Xeon).", "HSE06 single point in our DFT code, 4 runs (164 atoms): 927 to 1,540 s each on 16 vCPUs (AMD EPYC)."]}